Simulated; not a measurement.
{"material": "amorphous SiO₂/largely crystalline HfO₂ with an oxide layer of 50% Mg and 50% W, at 3.6×10¹⁴ cations/cm²", "family": "thinner and thicker dipole layers between amorphous silica and largely crystalline hafnia", "design": {"dopant": "Mg", "codopant": "W", "share": 50, "cations": 4}, "added_cations_1e14_per_cm2": {"Mg": 1.81, "W": 1.81}, "method": "Learned potentials made this structure. NEP89 quenched the two films, and PET-MAD relaxed them, and then, with every mass set to 25 u, melted the middle of the stack at 5000 K, held it at 3200 K for 4.5 ps, cooled it to 1400 K in 9 ps and then to 100 K, and relaxed it. r²SCAN at 500 eV (PAW, Γ point, dipole correction) then relaxed it for up to 12 steps, towards 0.12 eV/Å. Atoms tagged 0 stayed where the potentials put them, and those tagged 2 moved as one body. The undoped stacks' and crystalline oxides' values were calculated beforehand in the DFT code, with the same PAW files. A threshold shift is the vacuum step of a blank, which is the same stack with a layer of HfO₂, less this stack's. The blank's layer has as many cations as this one. What HSE06 adds to the blank is taken from a blank with eight. No cell was tested for whether bonds still join the silica to the hafnia.", "check_against_measurements": "At this dose the method failed its check. With La, Al and Y, mean shifts from the blank were 0.165 V off, where predicting no shift gives 0.166, though the three came out in the measured order. From the stack with no layer, which wasn't the check's zero, they were 0.05 V off. The measured values were interpolated or scaled from other doses, and the other elements and quantities are unchecked at this one. Measured with Mg alone, in other stacks: −0.2 V (Ritzenthaler et al., ICICDT 2015) and −0.5 V (Sato et al., VLSI Symposium 2008), both at unknown doses. No measured shift was compared for W.", "limits": "There is no silicon channel, gate metal or fixed charge, and the layer was put at the interface by hand. The potentials have no explicit long-range electrostatics. PET-MAD's energies favour large dipoles more than r²SCAN's do, so it probably exaggerates differences between layers. The slab's free faces can set its gap. The melt's height is fixed by an assumed volume for each oxide, which the added thickness mostly repeats.", "note": "This is one small glass. Its step scatters from glass to glass by 0.6 to 1.2 V, depending on the layer, so only the mean of many is a prediction. A state's shares are as the DFT code divides it among the atoms, and another division would give other shares.", "zero_of_the_shifts": "The blank only adds HfO₂ to HfO₂, which should shift nothing, yet its vacuum step lies 0.21 ± 0.05 V from that of the stack with no layer, for an unknown cause. So the zero of these shifts is unsure by about that much, and those from the blank were mostly more negative than the measured ones.", "threshold_shift_of_all_cells_V": {"mean": -0.209, "standard_error": 0.069, "cells": 128, "mean_from_the_stack_with_no_layer": 0.004}, "r2SCAN": {"vacuum_step_hafnia_less_silica_eV": -1.735, "slab_gap_eV": 3.576, "highest_filled_state_shares": {"Si": 0.04, "O": 0.94, "Hf": 0.0, "W": 0.0, "Mg": 0.01}, "lowest_empty_state_shares": {"Si": 0.01, "O": 0.39, "Hf": 0.05, "W": 0.54, "Mg": 0.01}, "threshold_shift_V": 1.133, "largest_force_left_eV_per_angstrom": 0.088, "dopants": {"Mg": {"effective_coordination_number": 3.45, "oxygen_bond_angstrom": 1.972, "share_of_its_oxygens_on_Si": 0.62, "share_of_its_oxygens_on_Hf": 0.38}, "W": {"effective_coordination_number": 4.13, "oxygen_bond_angstrom": 1.824, "share_of_its_oxygens_on_Si": 0.22, "share_of_its_oxygens_on_Hf": 0.44}}, "Si_O_Si_bridges": 44, "oxygens_on_one_Si": 8, "O_O_bonds": 0}, "structure_from_the_learned_potentials": {"cell_angstrom": [10.5, 10.5, 28.0], "elements": "Si Si O O O O O Si O O Si O O O Si O O O Si O O Si Si O O O O Si O O O O Si O Si O Si O Si O O O O O Si O Si Si Si O O Si Si O O O O O O Si O O O O O Si O Si Si O Si O O O O Hf O Hf Hf Hf O O O O O O Hf Hf Hf O O O Hf Hf Hf O O O O O Hf O O O O Hf Hf O O Hf O Hf O O O Hf Hf O O O Hf Hf O O Hf O Hf Hf O Hf O Hf O O O O O O O O O O O O O W O O O W Mg O O O O Mg", "tags": "000111010100000011001001000110110001111011011111100000000101101100010110222122122112112112122112112122221111222212121212121111222122111111112222111111111111", "positions_angstrom": [[7.484, 8.54, 6.295], [7.099, 0.85, 6.283], [1.597, 6.34, 5.952], [5.994, 10.025, 16.109], [5.432, 4.956, 12.055], [3.33, 1.106, 10.265], [4.735, 9.194, 8.961], [2.308, 0.078, 10.976], [6.748, 2.186, 5.417], [8.824, 4.428, 15.928], [2.865, 2.581, 6.42], [6.34, 3.605, 7.527], [8.898, 7.745, 6.341], [1.711, 3.65, 5.983], [1.023, 4.974, 6.594], [5.766, 0.5, 7.183], [2.835, 4.996, 12.267], [8.164, 4.891, 12.033], [5.43, 6.338, 6.058], [4.28, 2.982, 5.78], [6.774, 2.7, 11.779], [6.027, 9.98, 8.433], [9.657, 0.68, 8.113], [9.855, 2.955, 11.45], [5.428, 6.012, 7.673], [2.886, 7.628, 7.909], [1.308, 4.886, 8.196], [4.082, 4.022, 11.978], [1.561, 6.42, 10.412], [9.919, 5.189, 6.402], [6.777, 10.455, 9.82], [0.242, 5.398, 12.45], [6.574, 5.019, 8.31], [10.076, 2.051, 8.908], [5.82, 3.424, 5.986], [1.612, 3.064, 10.18], [7.356, 1.576, 12.769], [4.101, 2.8, 12.969], [1.679, 6.067, 12.011], [6.456, 7.503, 5.628], [6.172, 0.655, 13.578], [9.87, 5.053, 10.008], [7.07, 8.876, 7.843], [2.073, 7.378, 12.864], [6.768, 4.317, 11.433], [6.698, 4.653, 9.856], [9.671, 4.584, 11.542], [6.275, 9.736, 14.522], [8.188, 9.986, 10.54], [3.097, 2.569, 8.019], [2.08, 8.963, 5.823], [1.762, 10.338, 6.653], [2.645, 7.499, 6.304], [8.332, 1.097, 7.303], [2.472, 10.2, 8.097], [7.482, 9.965, 5.483], [10.321, 6.966, 8.353], [2.527, 9.094, 10.339], [4.007, 6.961, 5.615], [0.567, 5.852, 9.277], [2.586, 10.444, 12.608], [2.395, 1.121, 5.899], [9.29, 10.16, 9.328], [4.087, 3.599, 10.365], [0.201, 0.15, 6.983], [9.241, 6.435, 7.231], [7.943, 5.784, 7.923], [0.283, 2.18, 10.371], [3.154, 8.936, 8.831], [8.473, 8.687, 11.397], [3.07, 2.6, 9.637], [5.884, 4.93, 5.33], [5.531, 4.148, 20.653], [5.533, 7.648, 20.646], [8.058, 0.654, 20.847], [0.069, 7.624, 18.49], [8.055, 7.652, 20.844], [4.274, 0.648, 22.23], [5.978, 0.814, 17.826], [9.524, 4.15, 22.242], [2.804, 7.645, 20.837], [9.233, 7.522, 16.765], [4.276, 5.821, 18.464], [0.284, 0.661, 20.649], [6.62, 4.448, 16.937], [3.433, 6.384, 15.436], [4.276, 4.146, 22.236], [5.517, 4.165, 18.566], [8.072, 5.89, 17.227], [5.564, 2.4, 22.61], [2.567, 9.411, 15.224], [0.28, 4.148, 20.659], [9.524, 7.651, 22.231], [7.943, 9.118, 16.898], [0.263, 4.107, 18.591], [3.125, 2.394, 22.665], [8.124, 0.601, 17.4], [9.475, 2.644, 18.452], [0.316, 9.402, 22.593], [0.981, 0.651, 17.104], [1.692, 9.398, 21.126], [0.282, 7.647, 20.649], [2.808, 0.651, 20.84], [3.125, 9.396, 22.651], [6.115, 2.115, 16.022], [10.02, 0.739, 18.515], [2.686, 6.021, 17.242], [9.502, 5.743, 18.592], [8.374, 5.906, 22.664], [9.528, 0.652, 22.234], [5.535, 0.658, 20.651], [1.688, 2.398, 21.139], [1.427, 7.62, 17.018], [5.564, 9.399, 22.598], [1.61, 4.201, 17.011], [6.94, 5.9, 21.136], [2.526, 2.239, 17.239], [8.056, 4.151, 20.856], [4.131, 3.271, 17.534], [3.126, 5.901, 22.662], [2.475, 9.536, 17.306], [6.943, 9.402, 21.134], [1.558, 2.456, 19.026], [8.124, 2.231, 14.068], [5.483, 7.56, 18.538], [6.488, 2.39, 18.965], [4.273, 7.645, 22.226], [1.688, 5.895, 21.138], [8.377, 9.401, 22.662], [3.381, 7.9, 14.248], [0.314, 5.903, 22.61], [6.94, 2.402, 21.141], [3.824, 0.584, 17.734], [0.941, 2.042, 13.532], [6.488, 9.426, 18.713], [0.168, 10.063, 14.129], [6.707, 7.431, 16.942], [7.84, 9.261, 14.661], [3.875, 8.192, 17.656], [1.416, 9.296, 19.012], [8.376, 2.4, 22.67], [5.564, 5.899, 22.602], [0.316, 2.398, 22.613], [2.804, 4.147, 20.853], [2.842, 1.518, 15.292], [1.629, 0.59, 14.075], [6.453, 4.32, 14.338], [8.303, 0.562, 11.916], [0.798, 0.697, 10.878], [7.372, 3.389, 15.401], [4.676, 1.954, 14.513], [9.33, 9.271, 18.538], [5.188, 8.714, 13.927], [1.49, 5.94, 19.024], [6.811, 5.9, 19.015], [9.083, 9.394, 13.116]]}, "structure_after_r2SCAN": {"cell_angstrom": [10.5, 10.5, 28.0], "elements": "Si Si O O O O O Si O O Si O O O Si O O O Si O O Si Si O O O O Si O O O O Si O Si O Si O Si O O O O O Si O Si Si Si O O Si Si O O O O O O Si O O O O O Si O Si Si O Si O O O O Hf O Hf Hf Hf O O O O O O Hf Hf Hf O O O Hf Hf Hf O O O O O Hf O O O O Hf Hf O O Hf O Hf O O O Hf Hf O O O Hf Hf O O Hf O Hf Hf O Hf O Hf O O O O O O O O O O O O O W O O O W Mg O O O O Mg", "tags": "000111010100000011001001000110110001111011011111100000000101101100010110222122122112112112122112112122221111222212121212121111222122111111112222111111111111", "positions_angstrom": [[7.484, 8.54, 6.295], [7.099, 0.85, 6.283], [1.597, 6.34, 5.952], [5.916, 9.917, 15.797], [5.507, 5.004, 11.977], [3.345, 1.172, 10.299], [4.735, 9.194, 8.961], [2.322, 0.118, 10.996], [6.748, 2.186, 5.417], [8.856, 4.269, 15.68], [2.865, 2.581, 6.42], [6.34, 3.605, 7.527], [8.898, 7.745, 6.341], [1.711, 3.65, 5.983], [1.023, 4.974, 6.594], [5.766, 0.5, 7.183], [3.003, 5.359, 12.213], [8.208, 4.86, 12.029], [5.43, 6.338, 6.058], [4.28, 2.982, 5.78], [6.827, 2.657, 11.68], [6.027, 9.98, 8.433], [9.657, 0.68, 8.113], [9.857, 2.902, 11.454], [5.428, 6.012, 7.673], [2.886, 7.628, 7.909], [1.308, 4.886, 8.196], [4.09, 4.201, 11.869], [1.518, 6.46, 10.364], [9.919, 5.189, 6.402], [6.791, 10.468, 9.788], [0.313, 5.29, 12.413], [6.574, 5.019, 8.31], [10.076, 2.051, 8.908], [5.82, 3.424, 5.986], [1.6, 3.084, 10.193], [7.408, 1.462, 12.585], [3.978, 2.967, 12.825], [1.628, 6.143, 11.951], [6.456, 7.503, 5.628], [6.142, 0.585, 13.3], [9.873, 5.01, 9.993], [7.07, 8.876, 7.843], [1.782, 7.503, 12.789], [6.822, 4.289, 11.403], [6.751, 4.615, 9.833], [9.698, 4.525, 11.519], [6.207, 9.649, 14.207], [8.194, 9.9, 10.429], [3.097, 2.569, 8.019], [2.08, 8.963, 5.823], [1.762, 10.338, 6.653], [2.645, 7.499, 6.304], [8.332, 1.097, 7.303], [2.472, 10.2, 8.097], [7.482, 9.965, 5.483], [10.321, 6.966, 8.353], [2.57, 9.132, 10.358], [4.007, 6.961, 5.615], [0.543, 5.838, 9.256], [2.491, 10.529, 12.63], [2.395, 1.121, 5.899], [9.317, 10.099, 9.263], [4.036, 3.759, 10.269], [0.201, 0.15, 6.983], [9.241, 6.435, 7.231], [7.943, 5.784, 7.923], [0.291, 2.163, 10.357], [3.154, 8.936, 8.831], [8.413, 8.547, 11.211], [3.064, 2.648, 9.634], [5.884, 4.93, 5.33], [5.438, 4.058, 20.248], [5.44, 7.558, 20.241], [7.965, 0.565, 20.442], [0.018, 7.535, 18.082], [7.962, 7.563, 20.439], [4.181, 0.558, 21.825], [5.906, 0.694, 17.525], [9.431, 4.06, 21.837], [2.711, 7.555, 20.432], [9.207, 7.44, 16.38], [4.243, 5.762, 18.113], [0.191, 0.571, 20.244], [6.6, 4.372, 16.577], [3.443, 6.323, 15.135], [4.183, 4.056, 21.83], [5.475, 4.099, 18.171], [8.041, 5.814, 16.833], [5.471, 2.31, 22.205], [2.621, 9.302, 15.003], [0.187, 4.058, 20.254], [9.431, 7.561, 21.826], [7.911, 9.046, 16.53], [0.155, 4.001, 18.171], [3.032, 2.304, 22.26], [8.139, 0.515, 16.996], [9.404, 2.513, 18.067], [0.223, 9.313, 22.188], [0.968, 0.551, 16.456], [1.6, 9.309, 20.721], [0.189, 7.557, 20.243], [2.715, 0.561, 20.434], [3.032, 9.306, 22.246], [6.083, 1.986, 15.776], [10.048, 0.635, 18.063], [2.646, 5.9, 16.893], [9.445, 5.662, 18.215], [8.282, 5.816, 22.258], [9.435, 0.562, 21.828], [5.442, 0.568, 20.246], [1.596, 2.308, 20.734], [1.425, 7.532, 16.688], [5.471, 9.309, 22.192], [1.522, 4.115, 16.627], [6.847, 5.811, 20.73], [2.517, 2.227, 16.83], [7.963, 4.061, 20.451], [4.053, 3.329, 17.102], [3.033, 5.811, 22.256], [2.519, 9.476, 17.013], [6.85, 9.313, 20.729], [1.429, 2.275, 18.583], [8.192, 2.003, 13.924], [5.474, 7.462, 18.151], [6.412, 2.316, 18.585], [4.18, 7.556, 21.82], [1.595, 5.806, 20.733], [8.284, 9.312, 22.257], [3.35, 7.826, 13.946], [0.222, 5.813, 22.204], [6.847, 2.312, 20.736], [3.798, 0.562, 17.473], [0.648, 1.915, 13.756], [6.481, 9.327, 18.367], [0.102, 9.791, 13.97], [6.673, 7.341, 16.546], [7.762, 9.156, 14.355], [3.854, 8.133, 17.372], [1.302, 9.327, 18.602], [8.284, 2.311, 22.264], [5.471, 5.81, 22.197], [0.223, 2.308, 22.207], [2.712, 4.057, 20.448], [2.95, 1.449, 15.024], [1.433, 0.465, 14.155], [6.511, 4.038, 14.039], [8.375, 0.455, 11.772], [0.801, 0.683, 10.822], [7.41, 3.186, 15.186], [4.663, 1.917, 14.179], [9.303, 9.194, 18.146], [5.148, 8.636, 13.567], [1.42, 5.828, 18.637], [6.775, 5.812, 18.622], [9.092, 9.149, 12.913]]}, "run_times": ["melt and quench of 2 cells with the learned potential PET-MAD, 64 runs (156 atoms): 2,168 to 6,032 s each on 4 vCPUs (AMD EPYC, Intel Xeon).", "r²SCAN relaxation, 128 runs (156 atoms): 76 to 901 s each on 16 vCPUs (AMD EPYC, Intel Xeon).", "HSE06 single point, 4 runs (156 atoms): 387 to 695 s each on 16 vCPUs (AMD EPYC)."]}